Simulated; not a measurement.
{"formula": "AgAu2Bi2", "space_group": "P4/mbm", "property": "Mössbauer parameters", "of": {"nucleus": "197Au"}, "method": {"name": "r²SCAN", "program": "dft", "known_error": "Those of linear gold(I) were 11 to 38% too small, and those of square-planar gold(III) up to 1.9 mm/s off, most of all where the measured one is near zero."}, "notes": ["Spin–orbit coupling is left out, which can move the gradients at and beside Au and Bi. In our tests it moved some heavy elements' by next to nothing, and Bi's in Bi₂Se₃ by over half.", "The line was fitted to shifts from −1.47 to +2.45 mm/s, so one outside that range may be further off."], "values": {"sites": {"Au": {"isomer_shift_mm_per_s": null, "quadrupole_splitting_mm_per_s": -0.44, "Vzz_1e21_V_per_m2": -4.03, "asymmetry": 0.36, "Vzz_axis": "at right angles to c (towards a neighbouring Au)"}}}, "structure": {"cell": {"a": 7.373, "c": 4.288}, "sites": [["Ag", "2a", 0, 0, 0], ["Au", "4g", 0.1379, 0.6379, 0], ["Bi", "4h", 0.3309, 0.8309, 0.5]], "relaxed_in": "r²SCAN", "starting_structure": "a calculated one from the Alexandria database"}, "ground_state": {"method": "r²SCAN", "program": "dft", "energy_above_hull_meV_per_atom": 119, "magnetic_order": "none"}, "notes_on_the_results": {"notes": ["The parameters are for atoms at rest. Velocities are for the γ ray of 77.3 keV. The splitting has the sign of eQVzz, for the ground level's tabulated quadrupole moment Q of +547 mb (Stone, IAEA, INDC(NDS)-0833, 2021).", "At Au the isomer shift comes out as +2.83 mm/s.", "At Au, a coarser mesh of k-points changes the quadrupole splitting by 0.04 mm/s.", "By Löwdin's projections in the DFT code, Au's d orbitals hold 9.70 electrons, and dxy + dx²−y² − (dxz + dyz)/2 − dz² is 0.00, with z along the axis of Vzz. These counts move charge from anions to cations, so they compare only between sites with like neighbours, and to about 0.03 electron. A positive imbalance makes Vzz more positive, but uneven p orbitals, which aren't counted, often outweigh it.", "The isomer shift is against a source in Pt, from the density at the nucleus by a straight line that is fitted to the measured shifts of 12 sites. It misses those by nearly a fifth of their range, so the shift isn't given as a value."]}, "run_times": {"this_property": ["r²SCAN single point with electric field gradients (10 atoms, 1,664 k-points): 2.7 min on 4 vCPUs (Intel Xeon).", "r²SCAN single point with electric field gradients on a coarser k-mesh as a check (10 atoms, 792 k-points): 56 s on 4 vCPUs (Intel Xeon).", "r²SCAN single point (10 atoms, 384 k-points): 59 s on 4 vCPUs (Intel Xeon).", "Together these used 18 vCPU-minutes."]}}